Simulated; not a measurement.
{"title": "GaCl₃ leaving (*Cl)(*SbCl)GaCl₂, on bare GaSb(110) (after 3 Cl₂)", "sort": "desorption of a product", "process": "chemical etching, by neutral molecules or atoms in a vacuum, with no ions, light or solvent", "equation": "(*Cl)(*SbCl)GaCl₂ → the surface without it + GaCl₃(g)", "notation": "A star marks an atom that is bound to the rest of the solid, a dot a dangling bond, and (g) one molecule or atom in the gas.", "surface": "bare GaSb(110). The surface had already been through *Ga + *Sb + Cl₂(g) → *Ga–Cl + *Sb–Cl. Then came *GaCl + *Sb + Cl₂(g) → *GaCl–Cl + *Sb–Cl. Then came *GaCl₂ + *Sb + Cl₂(g) → *GaCl₂–Cl + *Sb–Cl. Each earlier step gave the lowest such product that a search found, whatever its barrier.", "series": [{"series": "A surface atom desorbs with its end groups (the earlier steps: 3 × Cl₂ on one cation; what leaves with it: Cl₃)", "what_changes": "the surface and its site", "here": "bare GaSb(110); Ga"}, {"series": "A surface atom desorbs with its end groups (the surface: bare GaSb(110); the earlier steps: 3 × X₂ on one Ga; what leaves with it: X₃; the atom: Ga)", "what_changes": "the halogen X", "here": "Cl"}], "method": {"slab": "The slab was cut from the bulk crystal, with 5 atomic layers and a bare, relaxed back. The lowest 2 are held. For this record DFT relaxed all but the 24 held atoms of the slab's 66 (Ga₃₀Sb₃₀Cl₆), in a periodic cell of 12.95 by 12.21 Å at 90° (1.58 nm²) that is 27.5 Å high.", "dft": "Plane-wave PAW DFT, with a cutoff of 510 eV (around which the plane waves fade out), a 2×2 mesh of k-points shifted from Γ by 0.5 and 0.5 of a step, Gaussian smearing of 0.01 eV and a dipole correction. Each gas is one molecule in a box, at the same cutoff. Structures were converged on r²SCAN+rVV10's own forces, to 0.03 eV/Å unless a doubt says otherwise, by our optimiser, in which a learned potential only chooses the next point. Each energy is then a single point with a search for lower electronic states, magnetic ones included. The values in HSE06-D3(BJ), rev-vdW-DF2 and RPBE are such single points on r²SCAN+rVV10's structures, and not those methods' own minima or saddles. RPBE has no dispersion term, so can put a state that dispersion binds, as it does a large adsorbed molecule, far too high.", "search": "Paths were searched with the potential PET-MAD (PET-MAD-S 1.6, learned from r²SCAN without spin), with D3(BJ) added. From 1 choice of reacting atoms it relaxed 96 poses with the bonds half made, tried to climb from 3 of them to saddles, and drove the bonds from 10 other starts, and found 12 paths, repeats included. 4 of the lowest paths were then tried in DFT. The record gives the lowest, preferring those without side reactions. Each saddle has a negative curvature in DFT, and was followed down on both sides. A lower path, or another reaction altogether, may exist. Beside those counts, a second search from 21 new starts, with another learned potential, offered DFT one further path. The lowest product was also sought by a second search, from new starts.", "zero_point_terms": "They are harmonic, from the vibrations of 13 atoms at and around the reacting bonds, with all the others held.", "warnings": "The optimiser's points go through the program's interface for dynamics, which can warn of a trajectory's energy whenever the search jumps to an unrelated structure. A real change of electronic state at a given structure shows against its single point, and is then listed as a doubt."}, "known_errors": ["This sort of step hasn't been checked against measurements. Where 17 saddles from the same search were set against experiments, mostly for small molecules on silicon and metals, r²SCAN+rVV10's energy from the gas was off by 0.38 eV on average (70% of their mean size), and too low in 16.", "In a random 44 steps with a whole barrier, a harder search from another seed moved that by a mean 0.04 eV (3%), and lowered no highest saddle by over 0.05 eV, but in two it found only a barrier 0.3 or 0.5 eV (5 or 48%) higher. Of eight with a partial or stray path, it lowered one by 1.05 eV (75% of those barriers' mean). Of 11 with no barrier, it gave a saddle in one. ", "Energies are electronic ones, extrapolated to no smearing, with no zero-point, thermal or entropy terms and no spin–orbit coupling. They hold for this slab and coverage, and the slab's size wasn't varied for this case.", "A surface that earlier steps prepared may not be in its lowest form. "], "doubts": ["Some of these results are doubtful; see the notes after them."], "reacting_bonds": {"mechanism_searched": "The reacting Ga atom and its Cl₃ are drawn away from every atom that holds them. They may rest on others before they desorb.", "site_and_mechanism": "directly", "bonds_to_break": ["Ga49–Sb59", "Cl63–Sb55"]}, "outcome": "Two saddles were found on the path. The step's largest rise is from the path's end to the products apart. The group first moves to another site (Ga49–Sb60 and Ga53–Cl61 formed), so the saddles are those of that move, and not of its leaving.", "values": [{"quantity": "barrier, for a move to another site"}, {"quantity": "reverse barrier, for a move to another site"}, {"quantity": "largest rise", "definition": "Each method's own largest rise from one state to a later one, between the reactants and the products, among the states that it calculated. In r²SCAN+rVV10 it's from the path's end to the products apart.", "eV": {"r²SCAN+rVV10": 1.54, "HSE06-D3(BJ)": 1.74, "rev-vdW-DF2": 1.4, "RPBE": 0.46}, "agreement": "The slab's 3 methods with dispersion span 0.34 eV, or 22% of r²SCAN+rVV10's value.", "zero_point_term_to_add_eV": {"r²SCAN+rVV10": -0.01}}, {"quantity": "reaction energy"}, {"quantity": "reaction energy before anything leaves, for a move to another site"}, {"quantity": "desorption energy of what leaves", "definition": "The energy of the products apart less that of the path's end. It includes the surface's relaxation afterwards, and no barrier to it was searched for.", "eV": {"r²SCAN+rVV10": 1.54, "HSE06-D3(BJ)": 1.74, "rev-vdW-DF2": 1.4, "RPBE": 0.35}, "agreement": "The slab's 3 methods with dispersion agree on the sign, and span 0.34 eV, or 22% of r²SCAN+rVV10's value. RPBE, without dispersion, has the same sign as r²SCAN+rVV10.", "zero_point_term_to_add_eV": {"r²SCAN+rVV10": -0.01}}], "notes": ["Where two minima follow each other on the path, the saddle between them wasn't located. They can differ in conformation or in bonding.", "A separate search over sites and conformers found no product of this equation alone that lies more than 0.05 eV below this path's."], "states": {"about": "All of these are r²SCAN+rVV10's, unless a key names another method. An atom's number is its place in the cell, and a bonded neighbour is any atom within about 1.3 times the sum of the covalent radii, which at a saddle can be a mere contact. Energies count from the surface before the step, with any arriving gas far away. An imaginary wavenumber is from DFT's curvature along a direction that the optimiser's model gave, so its size is a lower limit. A slab's gap and edges are those of the whole thin slab at its k-points, surface states and underside included, so they aren't the material's own. Those points omit Γ, so they can overstate even the slab's gap, and serve only to compare states. Where a molecule has no bound empty level, its LUMO is a state of its box. The dipole is the whole cell's, and is positive where its positive end is on top.", "in_order": [{"state": "the surface before the step", "is": "a minimum", "energy_eV": 0.0, "lengths_Å": {"Ga49–Sb59": 2.66, "Cl63–Sb55": 2.65}, "bonded_neighbours_Å": {"Ga49": "Cl65 2.14, Cl61 2.15, Cl63 2.30, Sb59 2.66", "Sb55": "Cl63 2.65, Cl62 2.98, Ga51 2.66, Ga40 2.72", "Sb59": "Cl66 2.45, Ga53 2.65, Ga49 2.66, Ga38 2.70", "Cl63": "Ga49 2.30, Sb55 2.65"}, "bader_charges_e": {"Ga49": 1.38, "Sb55": 0.38, "Sb59": 0.17, "Cl63": -0.59}, "gap_eV": {"r²SCAN+rVV10": 1.32, "HSE06-D3(BJ)": 1.66}, "band_edges_from_the_vacuum_eV": {"r²SCAN+rVV10": {"highest_filled": -5.94, "lowest_empty": -4.62}, "HSE06-D3(BJ)": {"highest_filled": -6.1, "lowest_empty": -4.44}}, "dipole_e_Å": -0.69}, {"state": "the path's start", "is": "a minimum", "energy_eV": 0.0, "lengths_Å": {"Ga49–Sb59": 2.66, "Cl63–Sb55": 2.65}}, {"state": "saddle 1", "is": "a saddle", "energy_eV": 0.06, "lengths_Å": {"Ga49–Sb59": 2.69, "Cl63–Sb55": 3.13}, "imaginary_wavenumber_per_cm": 27, "bonded_neighbours_Å": {"Ga49": "Cl65 2.14, Cl61 2.19, Cl63 2.20, Sb59 2.69", "Sb55": "Ga51 2.66, Ga40 2.71, Cl62 2.67", "Sb59": "Cl66 2.44, Ga53 2.65, Ga38 2.67, Ga49 2.69", "Cl63": "Ga49 2.20"}, "bader_charges_e": {"Ga49": 1.43, "Sb55": 0.35, "Sb59": 0.19, "Cl63": -0.61}, "gap_eV": {"r²SCAN+rVV10": 1.28, "HSE06-D3(BJ)": 1.63}, "dipole_e_Å": -0.73}, {"state": "intermediate 1", "is": "a minimum", "energy_eV": -0.26, "lengths_Å": {"Ga49–Sb59": 2.68, "Cl63–Sb55": 4.48}, "other_bonds_since_the_reactants": "Ga53–Cl61 formed"}, {"state": "intermediate 2", "is": "a minimum", "energy_eV": -0.87, "lengths_Å": {"Ga49–Sb59": 2.68, "Cl63–Sb55": 3.67}, "bonded_neighbours_Å": {"Ga49": "Cl65 2.13, Cl63 2.15, Cl61 2.35, Sb59 2.68", "Sb55": "Ga51 2.63, Ga40 2.73, Sb43 3.01", "Sb59": "Cl66 2.41, Ga53 2.67, Ga49 2.68, Ga38 2.70", "Cl63": "Ga49 2.15"}, "bader_charges_e": {"Ga49": 1.36, "Sb55": -0.01, "Sb59": 0.17, "Cl63": -0.6}, "gap_eV": {"r²SCAN+rVV10": 1.13, "HSE06-D3(BJ)": 1.45}, "dipole_e_Å": -0.85, "other_bonds_since_the_reactants": "Sb43–Sb55 and Ga53–Cl61 formed, and Sb55–Cl62 parted"}, {"state": "saddle 2", "is": "a saddle", "energy_eV": -0.13, "lengths_Å": {"Ga49–Sb59": 4.11, "Cl63–Sb55": 3.83}, "imaginary_wavenumber_per_cm": 27, "bonded_neighbours_Å": {"Ga49": "Cl65 2.09, Cl63 2.10, Cl61 2.13", "Sb55": "Ga51 2.64, Ga40 2.73, Sb43 3.01", "Sb59": "Cl66 2.47, Ga53 2.66, Ga38 2.67", "Cl63": "Ga49 2.10"}, "bader_charges_e": {"Ga49": 1.6, "Sb55": -0.05, "Sb59": 0.27, "Cl63": -0.55}, "gap_eV": {"r²SCAN+rVV10": 1.09, "HSE06-D3(BJ)": 1.41}, "dipole_e_Å": -0.33, "other_bonds_since_the_reactants": "Sb43–Sb55 formed, and Sb55–Cl62 parted"}, {"state": "the path's end", "is": "a minimum", "lengths_Å": {"Ga49–Sb59": 4.72, "Cl63–Sb55": 3.56}, "bonded_neighbours_Å": {"Ga49": "Cl65 2.14, Cl63 2.20, Cl61 2.32, Sb60 2.66", "Sb55": "Ga51 2.64, Ga40 2.72, Sb43 3.02", "Sb59": "Cl66 2.65, Ga38 2.70, Ga53 2.71", "Cl63": "Ga49 2.20"}, "bader_charges_e": {"Ga49": 1.33, "Sb55": -0.02, "Sb59": 0.32, "Cl63": -0.63}, "gap_eV": {"r²SCAN+rVV10": 1.1, "HSE06-D3(BJ)": 1.42}, "dipole_e_Å": -0.78, "other_bonds_since_the_reactants": "Sb43–Sb55, Ga49–Sb60, Ga53–Cl61 and Ga54–Cl66 formed, and Sb55–Cl62 parted"}, {"state": "the surface after the step", "is": "a minimum", "bonded_neighbours_Å": {"Sb55": "Ga51 2.64, Ga40 2.73, Sb43 3.02", "Sb59": "Cl66 2.43, Ga53 2.63, Ga38 2.67"}, "bader_charges_e": {"Sb55": -0.04, "Sb59": 0.3}, "gap_eV": {"r²SCAN+rVV10": 1.07, "HSE06-D3(BJ)": 1.39}, "band_edges_from_the_vacuum_eV": {"r²SCAN+rVV10": {"highest_filled": -5.67, "lowest_empty": -4.59}, "HSE06-D3(BJ)": {"highest_filled": -5.81, "lowest_empty": -4.42}}, "dipole_e_Å": -0.46, "other_bonds_since_the_reactants": "Sb43–Sb55 formed, and Sb55–Cl62 parted"}, {"state": "the leaving gas", "is": "a molecule of GaCl₃", "bonded_neighbours_Å": {"Ga49": "Cl63 2.10, Cl65 2.10, Cl61 2.10", "Cl63": "Ga49 2.10"}, "bader_charges_e": {"Ga49": 1.61, "Cl63": -0.54}, "homo_lumo_gap_eV": {"r²SCAN+rVV10": 5.66, "HSE06-D3(BJ)": 6.6}}]}, "structures": {"about": "Positions in Å of the reacting groups and the atoms that hold them, with the vacuum along +z. The minima and saddles are r²SCAN+rVV10's. The slab is periodic in its plane, so two bonded atoms may be printed a cell apart.", "the path's start": "Ga38 2.26 6.11 12.53; Ga40 6.58 5.96 12.85; Sb43 4.11 1.77 12.99; Ga49 3.76 3.54 16.73; Ga51 8.92 3.66 14.48; Ga53 -0.01 3.33 14.37; Sb55 6.93 5.15 15.42; Sb59 2.33 4.52 14.70; Sb60 2.11 -1.31 15.22; Cl61 2.72 1.79 17.41; Cl62 8.49 7.53 16.31; Cl63 5.76 2.81 15.87; Cl65 4.27 5.04 18.16; Cl66 1.47 6.37 16.06", "saddle 1": "Ga38 2.25 6.13 12.49; Ga40 6.57 5.99 12.78; Sb43 4.16 1.80 13.02; Ga49 3.42 3.45 16.83; Ga51 8.81 3.65 14.53; Ga53 -0.01 3.37 14.45; Sb55 6.74 5.11 15.34; Sb59 2.29 4.65 14.71; Sb60 2.09 -1.32 15.24; Cl61 1.81 2.00 17.14; Cl62 8.16 7.23 16.12; Cl63 5.33 2.48 16.30; Cl65 3.75 4.86 18.40; Cl66 1.42 6.52 16.02", "saddle 2": "Ga38 2.00 6.05 12.74; Ga40 6.35 5.85 12.80; Sb43 4.56 1.76 12.90; Ga49 1.60 1.84 17.88; Ga51 8.37 3.35 14.31; Ga53 -0.38 3.54 14.51; Sb55 5.81 3.89 14.62; Sb59 1.81 4.91 15.15; Sb60 2.11 -1.38 15.27; Cl61 -0.23 1.69 16.79; Cl62 8.42 7.79 16.64; Cl63 3.46 1.90 16.91; Cl65 1.45 1.95 19.96; Cl66 0.67 6.88 16.12", "the path's end": "Ga38 2.00 5.98 12.86; Ga40 6.34 5.87 12.82; Sb43 4.58 1.75 12.85; Ga49 1.77 0.48 16.71; Ga51 8.37 3.35 14.33; Ga53 -0.33 3.38 14.78; Sb55 5.80 3.89 14.60; Sb59 1.75 5.01 15.37; Sb60 1.98 -1.46 14.91; Cl61 -0.25 1.61 16.54; Cl62 8.36 7.73 16.64; Cl63 3.12 2.13 16.16; Cl65 1.89 -0.14 18.75; Cl66 0.43 7.18 16.14"}, "notes_on_the_results": {"doubts": ["By intermediate 2, Sb55–Cl62 parted too. The equation doesn't show that, and the energies include it.", "At saddle 2 none of the step's own bonds is clearly forming or breaking: each is either well beyond a bond's length or little changed by the unstable mode, in which Cl65 moves most. So it's either a very loose saddle or that of another motion on the way, such as a group's turning. Values that rest on it are this path's, and a better path may lie lower."]}, "run_times": ["search for the lowest product with the learned potential PET-MAD and D3(BJ), 4 runs (62 to 66 atoms): 108 to 160 s each on 16 vCPUs (AMD EPYC, Intel Xeon).", "r²SCAN+rVV10 relaxation, with the learned potential PET-MAD choosing the steps, 12 runs (60 to 66 atoms): 59 to 201 s each on 16 vCPUs (AMD EPYC, Intel Xeon).", "r²SCAN+rVV10 single point, with a search for lower electronic states, 19 runs (60 to 66 atoms): 93 to 596 s each on 16 vCPUs (AMD EPYC, Intel Xeon).", "r²SCAN+rVV10 relaxation of a molecule in the DFT code, with the learned potential PET-MAD choosing the steps, 3 runs (2 to 4 atoms): 10 to 54 s each on 8 vCPUs (AMD EPYC, Intel Xeon).", "r²SCAN+rVV10 single point of a molecule in the DFT code, with a search for lower electronic states, 3 runs (2 to 4 atoms): 13 to 53 s each on 8 vCPUs (AMD EPYC, Intel Xeon).", "relaxations with the learned potential PET-MAD and D3(BJ) (66 atoms): 87 s on 8 vCPUs (Intel Xeon).", "search for the step's paths with the learned potential PET-MAD and D3(BJ) (66 atoms): 782 s on 16 vCPUs (AMD EPYC).", "starts for a second search with the learned potential PET-MAD and D3(BJ) (66 atoms): 88 s on 8 vCPUs (Intel Xeon).", "searches for saddles and their ends with a learned potential, and not DFT (66 atoms): 13 s on one shared H100.", "single points on a second search's paths with the learned potential PET-MAD and D3(BJ) (66 atoms): 35 s on 4 vCPUs (Intel Xeon).", "r²SCAN+rVV10 search for saddles and their ends in the DFT code, with the learned potential PET-MAD choosing the steps (66 atoms): 4,516 s on 16 vCPUs (Intel Xeon).", "first guesses at the step's saddles with the learned potential PET-MAD and D3(BJ) (66 atoms): 102 s on 16 vCPUs (AMD EPYC).", "relaxations with a learned potential, and not DFT (62 atoms): 10 s on one shared H100.", "checks of the proposed structures with the learned potential PET-MAD and D3(BJ) (66 atoms): 36 s on 8 vCPUs (Intel Xeon).", "rev-vdW-DF2 single point of a molecule in the DFT code, with a search for lower electronic states (4 atoms): 27 s on 8 vCPUs (Intel Xeon).", "RPBE single point of a molecule in the DFT code, with a search for lower electronic states (4 atoms): 18 s on 8 vCPUs (Intel Xeon).", "HSE06-D3(BJ) single point of a molecule in the DFT code, with a search for lower electronic states (4 atoms): 35 s on 8 vCPUs (Intel Xeon).", "rev-vdW-DF2 single point, with a search for lower electronic states (66 atoms): 169 s on 16 vCPUs (Intel Xeon).", "RPBE single point, with a search for lower electronic states (66 atoms): 90 s on 16 vCPUs (AMD EPYC).", "HSE06-D3(BJ) single point, with a search for lower electronic states (66 atoms): 23 s on one H100.", "rev-vdW-DF2 single points on 5 structures in the DFT code, with a search for lower electronic states (66 atoms): 837 s on 16 vCPUs (Intel Xeon).", "RPBE single points on 5 structures in the DFT code, with a search for lower electronic states (66 atoms): 630 s on 16 vCPUs (AMD EPYC).", "HSE06-D3(BJ) single points on 5 structures in the DFT code, with a search for lower electronic states (66 atoms): 120 s on one H100.", "r²SCAN+rVV10 force constants by finite differences in the DFT code, 6 runs (62 to 66 atoms): 1,783 to 3,133 s each on 16 vCPUs (AMD EPYC 9755, Intel Xeon Platinum 8488C).", "r²SCAN+rVV10 force constants by finite differences in the DFT code (4 atoms): 83 s on 8 vCPUs (AMD EPYC 9755)."]}